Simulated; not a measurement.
{"formula": "Rb2UBr4Cl2", "space_group": "C2/m", "property": "magnetic ground state among collinear orders", "method": {"name": "r²SCAN+U (U = 1 eV on uranium)", "program": "dft", "known_error": "On oxides and halides of Ce and uranium we have tested it on only two measured magnets, which are too few to give its error."}, "notes": ["The moments are spins alone, and a site's is that within a sphere whose radius is about 0.4 of its atom's shortest bond.", "The values with spin–orbit coupling rest on a further run, with no atom moved and the spins started along c. All the others leave it out. A small change in an actinide's spin doesn't show that the coupling matters little.", "The moments on uranium are the spins alone, without the orbital moment, which opposes the spin and is usually as large or larger. The real moments on uranium, and their order, may be quite different, or they may vanish.", "In our tests on UO₂, CeO₂ and CeF₃, the gap in r²SCAN+U was about 1 to 3 eV too narrow (against the measured gaps in Chen and Kaltsoyannis, J. Phys. Chem. C 126, 11426, 2022; Lukens et al., Chemical Science, 2023; and Itoh et al., Journal of Luminescence, 2009).", "With spin–orbit coupling a gap in r²SCAN+U is usually too narrow, so it needn't be nearer the real one than the gap without."], "caution": "Some of these results are doubtful; see the notes after them.", "values": {"magnetic_order": "ferromagnetic", "kind_of_order_is_decided_in_this_method": false, "net_moment_μB_per_formula_unit": 2.0, "magnetisation_T": 0.074, "site_moments_μB": {"U": 1.88}, "with_spin_orbit": {"sizes_of_spin_moments_μB": {"U": 1.77}, "net_spin_moment_μB_per_formula_unit": 1.9}, "without_it_on_the_same_k_points": {"sizes_of_spin_moments_μB": {"U": 1.88}, "net_spin_moment_μB_per_formula_unit": 2.0}, "list_of_orders": [{"order": "spins opposed in all of the U–U pairs at 6.35 Å and half at 7.52 Å", "energy_meV_per_magnetic_atom": -0.1}, {"order": "spins opposed in none of the U–U pairs at 6.35 Å and half at 7.52 Å", "energy_meV_per_magnetic_atom": -0.1}, {"order": "spins opposed in all of the U–U pairs at 6.35 Å and all at 7.52 Å", "energy_meV_per_magnetic_atom": -0.1}, {"order": "spins opposed in none of the U–U pairs at 6.35 Å and all at 7.52 Å", "energy_meV_per_magnetic_atom": -0.1}, {"order": "parallel spins", "energy_meV_per_magnetic_atom": 0}]}, "structure": {"cell": {"a": 12.86, "b": 7.789, "c": 6.35, "beta": 96.35}, "sites": [["Rb", "4i", 0.3398, 0, 0.7205], ["U", "2a", 0, 0, 0], ["Br", "8j", 0.0998, 0.2571, 0.7874], ["Cl", "4i", 0.1558, 0, 0.2967]], "relaxed_in": "r²SCAN+U (U = 1 eV on uranium)", "starting_structure": "a calculated one from the Alexandria database"}, "ground_state": {"method": "r²SCAN+U", "program": "dft", "energy_above_hull_meV_per_atom": 6}, "notes_on_the_results": {"notes": ["By their coarse meshes of k-points, the list's energies can be several meV off.", "The lowest orders that were compared lie within 1 meV per magnetic atom of each other, so in this method the crystal would order only below about 10 K, if at all, unless other pairs of spins couple more strongly.", "The magnetic order is undecided, since the lowest states are too close to rank with confidence. One of them has opposed spins and no net moment, and the values are for another.", "No state is clearly lower than this one, of those found from seven collinear starts. The list's distances and energies, per U, are from rougher runs with fewer k-points, on the structure relaxed from parallel spins. With the full k-points, and relaxed only where that promised a gain, the best other state lies 0.1 meV per U lower. That is so slight that parallel spins are shown by convention. The gap depends on the order: in r²SCAN+U and on the same k-points, another state, with opposed spins and no net moment, has a gap that is 0.10 eV wider. The list leaves out further states, from 0.0 up.", "The electrons with a U may settle in several states, and this is the lowest that a search found in this cell."]}}